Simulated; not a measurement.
{"formula": "KGdMnSe3", "space_group": "Cmcm", "property": "band gap", "method": {"name": "HSE06, without phonons or spin–orbit coupling", "program": "dft", "known_error": "In our tests on 44 magnetic insulators of 3d metals, HSE06 missed the measured gap, mostly an edge of absorption, by 0.7 eV on average, and was usually too wide."}, "notes": ["Whether the gap is direct is judged in the zone of the magnetic cell, which is twice as large as the crystal's primitive cell and folds its bands.", "Excitations within a partly filled d shell can absorb light far below this gap.", "HSE06 with spin–orbit coupling isn't set up here for magnets.", "The remaining notes are on the crystal's structure and ground state.", "r²SCAN+rVV10 can choose the wrong magnetic order, or give one to a crystal that really has none."], "caution": "The crystal's structure or ground state is in some doubt; see the notes after the results.", "structure": {"cell": {"a": 4.177, "b": 14.373, "c": 11.067}, "sites": [["K", "4c", 0, 0.255, 0.25], ["Gd", "4a", 0, 0, 0], ["Mn", "4c", 0, 0.5366, 0.25], ["Se", "4c", 0, 0.9343, 0.25], ["Se", "8f", 0, 0.3694, 0.5627]], "relaxed_in": "r²SCAN+rVV10", "starting_structure": "a calculated one from the Open Quantum Materials Database"}, "values": {"band_gap_eV": 2.84, "gap_type": "indirect", "least_direct_gap_eV": 2.96, "band_gap_with_spin_orbit_eV": null}, "ground_state": {"method": "r²SCAN+rVV10", "program": "dft", "energy_above_hull_meV_per_atom": 23, "band_gap_eV": 1.98, "magnetic_order": "antiferromagnetic"}, "notes_on_the_results": {"notes": ["The remaining notes are on the crystal's structure and ground state.", "In its magnetic order, a distortion shifts atoms by up to 0.01 Å, which is averaged out in the structure that is given."]}, "run_times": {"this_property": ["HSE06 single point with band energies (24 atoms, 12 k-points, bands at 7 k-points, spin-polarised): 2.0 min on 32 vCPUs (Intel Xeon)."]}}